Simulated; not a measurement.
{"formula": "K2CrO4", "space_group": "Pnma", "property": "infrared spectrum", "method": {"name": "r²SCAN, from the harmonic vibrations at Γ and the Born charges", "program": "dft", "known_error": "In our tests of r²SCAN on 200 measured infrared and Raman lines of 41 crystals, half of the frequencies were within 1.6% and nine in ten within 7%, soft ones worst, but no intensity was compared with a measurement."}, "notes": ["By symmetry, the optical modes are 13Ag + 8B1g + 13B2g + 8B3g, seen in Raman spectra alone; 12B1u + 7B2u + 12B3u, seen in infrared spectra alone; and 8Au, seen in neither.", "Only a few kinds of bond are examined in naming a mode's motion, so it may also stretch others.", "The lines are at their harmonic, transverse frequencies. Stability away from Γ wasn't calculated. Intensities are areas, averaged over directions and for a mole of the formula as it's written. A relative one has the largest as 100, and is null where symmetry forbids the line. Brackets give the direction of the field that is absorbed. Only the main shares of the kinetic energy are given.", "The remaining notes are on the crystal's structure and ground state.", "In a chromate or an alkali metal's vanadate, the gap in r²SCAN can be too wide, as four were by 15 to 23% in our tests."], "caution": "Some of these results are doubtful; see the notes after them.", "values": {"infrared_active_lines": 31, "strongest_line_cm-1": 921, "its_intensity_km_per_mol": 702, "total_intensity_km_per_mol": 2497, "highest_polar_longitudinal_frequency_cm-1": 991, "lines": [{"frequency_cm-1": 25, "symmetry": "Au", "relative_intensity": null, "raman_active": false, "kinetic_energy": "O 56%, K 29%"}, {"frequency_cm-1": 35, "symmetry": "Ag", "relative_intensity": null, "raman_active": true, "kinetic_energy": "O 57%, K 32%"}, {"frequency_cm-1": 46, "symmetry": "B3g", "relative_intensity": null, "raman_active": true, "kinetic_energy": "O 78%, K 20%", "motion": "turns CrO₄ groups"}, {"frequency_cm-1": 54, "symmetry": "B1g", "relative_intensity": null, "raman_active": true, "kinetic_energy": "O 56%, Cr 24%, K 20%"}, {"frequency_cm-1": 57, "symmetry": "B2u (∥ b)", "relative_intensity": 2, "raman_active": false, "kinetic_energy": "O 91%", "motion": "turns CrO₄ groups"}, {"frequency_cm-1": 59, "symmetry": "B1u (∥ c)", "relative_intensity": 0, "raman_active": false, "kinetic_energy": "K 39%, O 36%, Cr 26%", "motion": "shifts CrO₄ groups"}, {"frequency_cm-1": 63, "symmetry": "B3g", "relative_intensity": null, "raman_active": true, "kinetic_energy": "O 69%, K 27%", "motion": "turns CrO₄ groups"}, {"frequency_cm-1": 69, "symmetry": "Au", "relative_intensity": null, "raman_active": false, "kinetic_energy": "O 60%, K 30%"}, {"frequency_cm-1": 70, "symmetry": "B2g", "relative_intensity": null, "raman_active": true, "kinetic_energy": "K 59%, O 34%"}, {"frequency_cm-1": 79, "symmetry": "B1g", "relative_intensity": null, "raman_active": true, "kinetic_energy": "O 58%, K 42%", "motion": "turns CrO₄ groups"}, {"frequency_cm-1": 85, "symmetry": "B3u (∥ a)", "relative_intensity": 0, "raman_active": false, "kinetic_energy": "K 80%"}, {"frequency_cm-1": 87, "symmetry": "B3g", "relative_intensity": null, "raman_active": true, "kinetic_energy": "O 39%, K 35%, Cr 25%", "motion": "shifts CrO₄ groups"}, {"frequency_cm-1": 88, "symmetry": "Ag", "relative_intensity": null, "raman_active": true, "kinetic_energy": "O 36%, Cr 34%, K 31%", "motion": "shifts CrO₄ groups"}, {"frequency_cm-1": 91, "symmetry": "B2u (∥ b)", "relative_intensity": 0, "raman_active": false, "kinetic_energy": "O 78%, K 22%", "motion": "turns CrO₄ groups"}, {"frequency_cm-1": 94, "symmetry": "Ag", "relative_intensity": null, "raman_active": true, "kinetic_energy": "K 81%, O 18%"}, {"frequency_cm-1": 95, "symmetry": "B1u (∥ c)", "relative_intensity": 6, "raman_active": false, "kinetic_energy": "K 75%"}, {"frequency_cm-1": 97, "symmetry": "B2g", "relative_intensity": null, "raman_active": true, "kinetic_energy": "O 45%, Cr 37%, K 17%", "motion": "shifts CrO₄ groups"}, {"frequency_cm-1": 97, "symmetry": "B1g", "relative_intensity": null, "raman_active": true, "kinetic_energy": "K 60%, O 37%"}, {"frequency_cm-1": 109, "symmetry": "B2g", "relative_intensity": null, "raman_active": true, "kinetic_energy": "K 61%, O 26%"}, {"frequency_cm-1": 109, "symmetry": "Au", "relative_intensity": null, "raman_active": false, "kinetic_energy": "O 78%", "motion": "turns CrO₄ groups"}, {"frequency_cm-1": 112, "symmetry": "B2u (∥ b)", "relative_intensity": 10, "raman_active": false, "kinetic_energy": "K 68%, O 23%"}, {"frequency_cm-1": 112, "symmetry": "Au", "relative_intensity": null, "raman_active": false, "kinetic_energy": "K 72%, O 22%"}, {"frequency_cm-1": 112, "symmetry": "Ag", "relative_intensity": null, "raman_active": true, "kinetic_energy": "O 40%, K 37%, Cr 23%"}, {"frequency_cm-1": 114, "symmetry": "B1u (∥ c)", "relative_intensity": 0, "raman_active": false, "kinetic_energy": "O 91%", "motion": "turns CrO₄ groups"}, {"frequency_cm-1": 115, "symmetry": "B3u (∥ a)", "relative_intensity": 1, "raman_active": false, "kinetic_energy": "O 50%, K 33%, Cr 16%"}, {"frequency_cm-1": 118, "symmetry": "B3g", "relative_intensity": null, "raman_active": true, "kinetic_energy": "K 67%, O 21%"}, {"frequency_cm-1": 121, "symmetry": "B2g", "relative_intensity": null, "raman_active": true, "kinetic_energy": "O 54%, K 36%"}, {"frequency_cm-1": 122, "symmetry": "Ag", "relative_intensity": null, "raman_active": true, "kinetic_energy": "K 78%"}, {"frequency_cm-1": 122, "symmetry": "B3u (∥ a)", "relative_intensity": 0, "raman_active": false, "kinetic_energy": "O 68%, K 18%"}, {"frequency_cm-1": 124, "symmetry": "B1g", "relative_intensity": null, "raman_active": true, "kinetic_energy": "O 68%, K 17%"}, {"frequency_cm-1": 133, "symmetry": "Au", "relative_intensity": null, "raman_active": false, "kinetic_energy": "K 55%, O 42%"}, {"frequency_cm-1": 137, "symmetry": "B3u (∥ a)", "relative_intensity": 0, "raman_active": false, "kinetic_energy": "K 91%"}, {"frequency_cm-1": 140, "symmetry": "B2u (∥ b)", "relative_intensity": 9, "raman_active": false, "kinetic_energy": "K 62%, O 33%"}, {"frequency_cm-1": 142, "symmetry": "B3g", "relative_intensity": null, "raman_active": true, "kinetic_energy": "K 51%, O 48%"}, {"frequency_cm-1": 145, "symmetry": "B1u (∥ c)", "relative_intensity": 6, "raman_active": false, "kinetic_energy": "K 68%, O 20%"}, {"frequency_cm-1": 145, "symmetry": "B2g", "relative_intensity": null, "raman_active": true, "kinetic_energy": "K 56%, O 26%, Cr 18%"}, {"frequency_cm-1": 145, "symmetry": "B1g", "relative_intensity": null, "raman_active": true, "kinetic_energy": "K 60%, O 38%"}, {"frequency_cm-1": 147, "symmetry": "B3u (∥ a)", "relative_intensity": 4, "raman_active": false, "kinetic_energy": "K 75%"}, {"frequency_cm-1": 158, "symmetry": "Ag", "relative_intensity": null, "raman_active": true, "kinetic_energy": "K 73%, O 23%"}, {"frequency_cm-1": 160, "symmetry": "B1u (∥ c)", "relative_intensity": 6, "raman_active": false, "kinetic_energy": "K 78%"}, {"frequency_cm-1": 164, "symmetry": "B2g", "relative_intensity": null, "raman_active": true, "kinetic_energy": "K 86%"}, {"frequency_cm-1": 166, "symmetry": "Ag", "relative_intensity": null, "raman_active": true, "kinetic_energy": "K 67%, O 24%"}, {"frequency_cm-1": 173, "symmetry": "B3u (∥ a)", "relative_intensity": 14, "raman_active": false, "kinetic_energy": "K 61%, O 23%, Cr 16%"}, {"frequency_cm-1": 180, "symmetry": "B2g", "relative_intensity": null, "raman_active": true, "kinetic_energy": "K 82%"}, {"frequency_cm-1": 181, "symmetry": "B1u (∥ c)", "relative_intensity": 1, "raman_active": false, "kinetic_energy": "K 90%"}, {"frequency_cm-1": 351, "symmetry": "Au", "relative_intensity": null, "raman_active": false, "kinetic_energy": "O 100%", "motion": "bends CrO₄ groups"}, {"frequency_cm-1": 353, "symmetry": "B2u (∥ b)", "relative_intensity": 0, "raman_active": false, "kinetic_energy": "O 99%", "motion": "bends CrO₄ groups"}, {"frequency_cm-1": 357, "symmetry": "Ag", "relative_intensity": null, "raman_active": true, "kinetic_energy": "O 99%", "motion": "bends CrO₄ groups"}, {"frequency_cm-1": 357, "symmetry": "B1g", "relative_intensity": null, "raman_active": true, "kinetic_energy": "O 100%", "motion": "bends CrO₄ groups"}, {"frequency_cm-1": 358, "symmetry": "B3u (∥ a)", "relative_intensity": 0, "raman_active": false, "kinetic_energy": "O 100%", "motion": "bends CrO₄ groups"}, {"frequency_cm-1": 362, "symmetry": "B3g", "relative_intensity": null, "raman_active": true, "kinetic_energy": "O 100%", "motion": "bends CrO₄ groups"}, {"frequency_cm-1": 363, "symmetry": "B2g", "relative_intensity": null, "raman_active": true, "kinetic_energy": "O 99%", "motion": "bends CrO₄ groups"}, {"frequency_cm-1": 368, "symmetry": "B1u (∥ c)", "relative_intensity": 0, "raman_active": false, "kinetic_energy": "O 100%", "motion": "bends CrO₄ groups"}, {"frequency_cm-1": 396, "symmetry": "Au", "relative_intensity": null, "raman_active": false, "kinetic_energy": "O 76%, Cr 24%", "motion": "bends CrO₄ groups"}, {"frequency_cm-1": 399, "symmetry": "B2u (∥ b)", "relative_intensity": 1, "raman_active": false, "kinetic_energy": "O 76%, Cr 24%", "motion": "bends CrO₄ groups"}, {"frequency_cm-1": 401, "symmetry": "B3u (∥ a)", "relative_intensity": 0, "raman_active": false, "kinetic_energy": "O 77%, Cr 23%", "motion": "bends CrO₄ groups"}, {"frequency_cm-1": 401, "symmetry": "B1u (∥ c)", "relative_intensity": 1, "raman_active": false, "kinetic_energy": "O 75%, Cr 25%", "motion": "bends CrO₄ groups"}, {"frequency_cm-1": 402, "symmetry": "Ag", "relative_intensity": null, "raman_active": true, "kinetic_energy": "O 78%, Cr 22%", "motion": "bends CrO₄ groups"}, {"frequency_cm-1": 403, "symmetry": "B2g", "relative_intensity": null, "raman_active": true, "kinetic_energy": "O 78%, Cr 21%", "motion": "bends CrO₄ groups"}, {"frequency_cm-1": 404, "symmetry": "B1g", "relative_intensity": null, "raman_active": true, "kinetic_energy": "O 77%, Cr 22%", "motion": "bends CrO₄ groups"}, {"frequency_cm-1": 409, "symmetry": "B3g", "relative_intensity": null, "raman_active": true, "kinetic_energy": "O 78%, Cr 22%", "motion": "bends CrO₄ groups"}, {"frequency_cm-1": 414, "symmetry": "B3u (∥ a)", "relative_intensity": 2, "raman_active": false, "kinetic_energy": "O 78%, Cr 22%", "motion": "bends CrO₄ groups"}, {"frequency_cm-1": 416, "symmetry": "Ag", "relative_intensity": null, "raman_active": true, "kinetic_energy": "O 80%, Cr 20%", "motion": "bends CrO₄ groups"}, {"frequency_cm-1": 418, "symmetry": "B2g", "relative_intensity": null, "raman_active": true, "kinetic_energy": "O 81%, Cr 19%", "motion": "bends CrO₄ groups"}, {"frequency_cm-1": 419, "symmetry": "B1u (∥ c)", "relative_intensity": 0, "raman_active": false, "kinetic_energy": "O 78%, Cr 22%", "motion": "bends CrO₄ groups"}, {"frequency_cm-1": 906, "symmetry": "Ag", "relative_intensity": null, "raman_active": true, "kinetic_energy": "O 75%, Cr 25%", "motion": "stretches Cr–O"}, {"frequency_cm-1": 910, "symmetry": "B1u (∥ c)", "relative_intensity": 21, "raman_active": false, "kinetic_energy": "O 91%", "motion": "stretches Cr–O"}, {"frequency_cm-1": 912, "symmetry": "B3u (∥ a)", "relative_intensity": 9, "raman_active": false, "kinetic_energy": "O 97%", "motion": "stretches Cr–O symmetrically"}, {"frequency_cm-1": 913, "symmetry": "B2g", "relative_intensity": null, "raman_active": true, "kinetic_energy": "O 97%", "motion": "stretches Cr–O symmetrically"}, {"frequency_cm-1": 917, "symmetry": "Ag", "relative_intensity": null, "raman_active": true, "kinetic_energy": "O 91%", "motion": "stretches Cr–O"}, {"frequency_cm-1": 921, "symmetry": "B3g", "relative_intensity": null, "raman_active": true, "kinetic_energy": "O 66%, Cr 34%", "motion": "stretches Cr–O antisymmetrically"}, {"frequency_cm-1": 921, "symmetry": "Au", "relative_intensity": null, "raman_active": false, "kinetic_energy": "O 66%, Cr 34%", "motion": "stretches Cr–O antisymmetrically"}, {"frequency_cm-1": 921, "symmetry": "B2u (∥ b)", "relative_intensity": 100, "raman_active": false, "kinetic_energy": "O 66%, Cr 34%", "motion": "stretches Cr–O antisymmetrically"}, {"frequency_cm-1": 923, "symmetry": "B1g", "relative_intensity": null, "raman_active": true, "kinetic_energy": "O 66%, Cr 34%", "motion": "stretches Cr–O antisymmetrically"}, {"frequency_cm-1": 925, "symmetry": "B1u (∥ c)", "relative_intensity": 67, "raman_active": false, "kinetic_energy": "O 75%, Cr 25%", "motion": "stretches Cr–O antisymmetrically"}, {"frequency_cm-1": 928, "symmetry": "B2g", "relative_intensity": null, "raman_active": true, "kinetic_energy": "O 70%, Cr 30%", "motion": "stretches Cr–O antisymmetrically"}, {"frequency_cm-1": 931, "symmetry": "B3u (∥ a)", "relative_intensity": 94, "raman_active": false, "kinetic_energy": "O 69%, Cr 31%", "motion": "stretches Cr–O antisymmetrically"}, {"frequency_cm-1": 947, "symmetry": "Ag", "relative_intensity": null, "raman_active": true, "kinetic_energy": "O 66%, Cr 34%", "motion": "stretches Cr–O antisymmetrically"}, {"frequency_cm-1": 949, "symmetry": "B1u (∥ c)", "relative_intensity": 1, "raman_active": false, "kinetic_energy": "O 68%, Cr 32%", "motion": "stretches Cr–O antisymmetrically"}, {"frequency_cm-1": 963, "symmetry": "B2g", "relative_intensity": null, "raman_active": true, "kinetic_energy": "O 67%, Cr 33%", "motion": "stretches Cr–O antisymmetrically"}, {"frequency_cm-1": 976, "symmetry": "B3u (∥ a)", "relative_intensity": 0, "raman_active": false, "kinetic_energy": "O 69%, Cr 31%", "motion": "stretches Cr–O antisymmetrically"}]}, "structure": {"cell": {"a": 7.633, "b": 5.856, "c": 10.348}, "sites": [["K", "4c", 0.0128, 0.25, 0.198], ["K", "4c", 0.3364, 0.25, 0.9153], ["Cr", "4c", 0.2712, 0.25, 0.5781], ["O", "4c", 0.2001, 0.25, 0.4279], ["O", "4c", 0.4855, 0.25, 0.5813], ["O", "8d", 0.1959, 0.0214, 0.651]], "relaxed_in": "r²SCAN", "starting_structure": "a measured one from the Crystallography Open Database"}, "ground_state": {"method": "r²SCAN", "program": "dft", "energy_above_hull_meV_per_atom": 0, "magnetic_order": "none"}, "notes_on_the_results": {"notes": ["The second strongest line, at 931 cm⁻¹, is 94% as strong as the strongest, so a small error could make them change places.", "The Born charges, as means over directions and each element's atoms, are 1.25 for K, 2.75 for Cr and −1.31 for O. A line's dipole needn't follow from the mean Born charges, since their principal values run from −2.61 to −0.60 for O.", "The lowest vibration at Γ, at 25 cm⁻¹, is too near zero to tell whether the crystal would distort."]}, "run_times": {"this_property": ["r²SCAN DFPT Γ-point phonons, permittivity and Born charges with their ground state (28 atoms, 24 k-points, further k-points of its own for the field's response): 1.7 min on 16 vCPUs (Intel Xeon)."]}}